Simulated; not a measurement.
{"formula": "Fr2US4", "space_group": "I4/mmm", "property": "electric field gradients and quadrupole couplings", "method": {"name": "r²SCAN+rVV10", "program": "dft", "known_error": "In our tests on 74 crystals, 83 quadrupole couplings of various elements lay typically 10% from the measured ones, and within 25% four times in five, though small ones can be far off."}, "notes": ["The gradients are for atoms at rest. Vzz is the tensor's principal value of largest size. A coupling is the size of eQVzz/h, for the isotope's tabulated quadrupole moment Q (Stone, IAEA, INDC(NDS)-0833, 2021). A site's number counts its element's sites in the structure's order.", "Spin–orbit coupling is left out, which can move the gradients at and beside U. In our tests it moved some heavy elements' by next to nothing, and Bi's in Bi₂Se₃ by over half.", "We haven't compared a gradient at Fr with measurement, so the known error doesn't cover it.", "The remaining notes are on the crystal's structure and ground state.", "Nearly all the compounds of Fr from which the hull is built are copies of like elements' compounds, so a missing competing phase is likelier than usual.", "The ground state's two gaps alone don't show whether spin–orbit coupling has inverted the bands.", "With spin–orbit coupling a gap in r²SCAN+rVV10 is usually too narrow, unless the bands are inverted, so it needn't be nearer the real one than the gap without."], "caution": "The crystal's structure or ground state is in some doubt; see the notes after the results.", "structure": {"cell": {"a": 5.212, "c": 17.478}, "sites": [["Fr", "4e", 0, 0, 0.3487], ["U", "2a", 0, 0, 0], ["S", "4c", 0, 0.5, 0], ["S", "4e", 0, 0, 0.14]], "relaxed_in": "r²SCAN+rVV10", "starting_structure": "a guess, made by putting other elements into another crystal's structure, with its cell estimated from like compounds, by learned potentials and a fit to DFT's volumes"}, "values": {"sites": {"Fr": {"Vzz_1e21_V_per_m2": 1.37, "asymmetry": 0.0}, "U": {"Vzz_1e21_V_per_m2": null}, "S1": {"Vzz_1e21_V_per_m2": -2.33, "asymmetry": 0.5, "Vzz_axis": "along c", "isotope": "33S", "quadrupole_coupling_size_MHz": 3.91, "highest_NQR_line_MHz": 2.04}, "S2": {"Vzz_1e21_V_per_m2": 0.042, "asymmetry": 0.0, "Vzz_axis": "along c (towards a neighbouring U)", "isotope": "33S", "quadrupole_coupling_size_MHz": 0.071, "highest_NQR_line_MHz": 0.035}}}, "ground_state": {"method": "r²SCAN+rVV10", "program": "dft", "energy_above_hull_meV_per_atom": 0, "magnetic_order": "none"}, "notes_on_the_results": {"notes": ["In 10²¹ V/m², Vzz comes out as −18.5 (asymmetry 0.00) at U. That isn't given as a value, since this run lacks the harder PAW data that we use for that element.", "By Löwdin's projections, S1's p orbital along the axis of Vzz holds 1.60 electrons, and the two across it 1.48 each on average; S2's p orbital along the axis of Vzz holds 1.48 electrons, and the two across it 1.58 each on average. These counts move charge from anions to cations, so they compare only between sites with like neighbours, and to about 0.03 electron. In our tests an imbalance of under 0.2 electron followed the gradient poorly.", "The remaining notes are on the crystal's structure and ground state.", "At its size, the gap in r²SCAN+rVV10 is typically 20 to 40% too narrow, by our tests, and can be under half the real one."]}, "run_times": {"this_property": ["r²SCAN+rVV10 single point with electric field gradients (7 atoms, 147 k-points): 45 s on 4 vCPUs (Intel Xeon).", "r²SCAN+rVV10 single point (7 atoms, 147 k-points): 51 s on 4 vCPUs (Intel Xeon).", "Together these used 6.4 vCPU-minutes."]}}